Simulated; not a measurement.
{"material": "amorphous Hf₈₅Ti₁₅ oxide", "family": "amorphous high-κ oxides", "design": {"base": "Hf", "second": "Ti", "second_percent": 15, "third": null, "third_percent": 0, "fourth": null, "fourth_percent": 0, "nitrogen": 0}, "nominal_atomic_percent": {"Hf": 28.33, "O": 66.67, "Ti": 5.0}, "method": "One cell of this glass, which learned potentials quenched from the melt and DFT then relaxed. One cell's values scatter about the glass's. Springs kept the hot anions from pairing. So fast a quench leaves more disorder than a real glass has, and the composition may really crystallise or unmix. VASP then calculated the cells in r²SCAN+rVV10 at one k-point, without spin. A cell counts as relaxed if no force is over 0.15 eV/Å. A learned potential proposes how the ions follow a strain or a field, and directions in which it slides are pinned. That can leave one cell's modulus a fifth too high. The moduli are Voigt's averages, an upper bound. Neighbours are counted within 1.32 times the cation's usual distance to its three nearest anions, and their means are over the cations. The mean bond length averages each kind of bond's median. The formation energy is from the elements' crystals and molecules, whose runs had their own cutoff and k-meshes, with no correction. The electrons' responses are plain r²SCAN's. The spectrum is of independent electrons on a finer mesh, with the empty bands raised by HSE06's shift. Tauc's line is fitted where α is 30,000 to 200,000 per cm, and no gap is given where it ends well below the cells' lowest transitions. The index is at 633 nm, from ε∞ in a finite field, with that spectrum's dispersion.", "check_against_measurements": {"summary": "Against measurements on dense films and bulk glasses of oxides and oxynitrides, this method's mean error, and its root-mean-square error in a change, were: density 1% low and 5% (45 cases); Young's modulus 18% low and 21% (29 cases); index 1% high and 3% (34 cases); dielectric constant κ 3% low and 37% (76 cases); Tauc gap 13% low and 23% (31 cases, and 1 with no value). Over amorphous materials of all sorts, they were 1% high and 2% for 50 bond lengths, and 1% high and 13% for 53 coordination numbers. No formation energy or thermal conductivity was compared.", "properties": {"density": {"bar": "met", "least_change_taken_as_resolved": "12%"}, "Young's modulus": {"bar": "missed, with an error in a change of 21% (23% among films), against a bar of 11% and 64% for predicting no change", "least_change_taken_as_resolved": "26%"}, "refractive index": {"bar": "missed, with an error in a change of 4.1% among films, against a bar of 3.5% and 19% for predicting no change", "least_change_taken_as_resolved": "7%"}, "dielectric constant κ": {"bar": "missed, with an error in a change of 37% (45% among films), against a bar of 15% and 90% for predicting no change", "least_change_taken_as_resolved": "57%"}, "Tauc gap": {"bar": "missed, with an error in a change of 23%, against a bar of 9% and 39% for predicting no change", "least_change_taken_as_resolved": "26%"}, "mean bond length": {"bar": "missed, with an error in a change of 2.7% among films, against a bar of 2% and 22% for predicting no change", "least_change_taken_as_resolved": "4%"}, "mean coordination number": {"bar": "missed, with an error in a change of 13% (15% among films), against a bar of 10% and 69% for predicting no change", "least_change_taken_as_resolved": "17%"}}}, "atoms_in_the_cell": {"Hf": 28, "O": 66, "Ti": 5}, "density_g_per_cm3": 8.5, "youngs_modulus_gpa": 138.537, "mean_coordination": 6.394, "mean_bond_length_angstrom": 2.099, "formation_energy_ev_per_atom": -3.667, "static_dielectric_constant": 17.352, "refractive_index": 2.1, "tauc_gap_ev": 4.794, "bulk_modulus_gpa": 133.326, "shear_modulus_gpa": 52.207, "electronic_dielectric_constant": 4.274, "hse06_gap_between_levels_at_gamma_ev": 4.858, "failures": [], "structure_from_the_learned_potential": {"cubic_cell_side_angstrom": 10.752, "positions_angstrom": {"Hf": [[4.919, 10.157, 9.068], [10.685, 8.264, 3.102], [0.869, 5.089, 0.647], [3.57, 7.752, 0.182], [8.327, 6.062, 5.405], [7.085, 7.411, 9.578], [2.411, 6.153, 4.973], [1.522, 3.346, 3.232], [3.517, 2.309, 0.278], [5.848, 2.567, 8.94], [7.509, 10.351, 4.057], [7.952, 0.832, 7.109], [4.797, 1.539, 4.324], [8.91, 5.516, 2.311], [5.655, 8.555, 6.221], [7.876, 2.987, 4.432], [10.736, 8.089, 10.589], [5.598, 4.822, 0.456], [2.354, 8.69, 7.491], [10.654, 6.518, 7.802], [5.22, 10.49, 1.413], [8.816, 4.075, 9.235], [6.326, 7.487, 2.533], [0.288, 0.919, 9.065], [9.392, 2.523, 1.298], [8.336, 9.961, 0.429], [0.005, 3.219, 6.134], [1.764, 10.618, 1.053]], "O": [[0.346, 1.458, 2.028], [6.806, 1.339, 5.216], [1.806, 10.013, 5.855], [6.987, 3.756, 10.273], [4.18, 9.954, 7.169], [9.436, 4.345, 4.755], [1.195, 2.072, 7.427], [3.581, 8.177, 8.964], [8.258, 1.132, 0.545], [8.858, 1.344, 3.287], [9.602, 6.836, 3.883], [3.879, 1.708, 6.052], [5.349, 1.221, 10.708], [8.808, 8.43, 9.879], [6.111, 0.752, 2.927], [7.448, 4.301, 6.032], [1.596, 6.733, 6.772], [2.584, 5.163, 3.11], [0.663, 8.224, 8.646], [7.795, 2.671, 8.167], [3.388, 2.807, 3.684], [1.703, 8.579, 0.865], [3.441, 0.856, 1.828], [4.792, 3.436, 1.701], [2.507, 6.111, 0.292], [3.659, 9.933, 10.742], [9.307, 7.228, 6.626], [10.178, 4.478, 7.616], [4.658, 8.49, 1.844], [7.305, 9.852, 6.09], [0.002, 10.287, 10.541], [6.325, 0.651, 8.287], [10.668, 4.24, 2.406], [10.158, 2.559, 9.982], [7.308, 6.02, 3.627], [4.4, 3.813, 9.974], [8.022, 3.638, 2.462], [9.347, 4.49, 0.459], [6.348, 6.598, 6.226], [10.657, 6.702, 1.536], [2.034, 3.482, 1.158], [1.861, 10.473, 8.343], [6.364, 9.495, 10.539], [0.022, 6.049, 9.781], [9.444, 0.197, 8.159], [6.159, 8.517, 8.19], [5.082, 5.877, 2.222], [1.347, 4.395, 5.167], [8.046, 5.899, 8.817], [1.742, 7.698, 3.863], [5.33, 6.666, 10.364], [7.566, 6.619, 1.089], [1.239, 10.093, 3.121], [9.185, 1.961, 5.859], [4.231, 5.397, 5.018], [1.859, 1.337, 10.45], [3.597, 7.991, 5.641], [3.898, 1.467, 8.749], [7.25, 9.439, 2.109], [5.22, 3.865, 7.488], [9.731, 9.01, 1.538], [0.745, 1.924, 4.57], [4.09, 10.367, 4.174], [5.759, 3.534, 4.365], [6.345, 8.576, 4.255], [9.562, 9.778, 4.132]], "Ti": [[5.677, 4.76, 6.072], [2.84, 1.036, 7.309], [2.666, 9.359, 4.482], [10.577, 0.638, 3.672], [4.353, 4.451, 3.231]]}}, "structure_relaxed_by_dft": {"cubic_cell_side_angstrom": 10.713, "positions_angstrom": {"Hf": [[4.894, 10.117, 9.12], [0.004, 8.282, 2.98], [0.572, 4.837, 0.384], [3.435, 7.6, 0.221], [8.269, 6.118, 5.371], [6.868, 7.299, 9.649], [2.479, 6.241, 5.04], [1.472, 3.664, 3.239], [3.606, 2.405, 0.49], [5.961, 2.443, 9.013], [7.468, 10.308, 4.044], [7.993, 0.869, 7.061], [4.707, 1.568, 4.051], [8.909, 5.495, 2.414], [5.678, 8.564, 6.249], [7.775, 3.026, 4.341], [0.061, 7.927, 10.529], [6.014, 4.645, 0.741], [2.397, 8.69, 7.507], [10.708, 6.47, 7.674], [5.128, 10.32, 1.511], [8.788, 4.163, 9.135], [6.249, 7.452, 2.564], [0.441, 0.99, 9.122], [9.029, 2.573, 1.153], [8.231, 9.762, 0.385], [0.11, 3.112, 6.126], [1.76, 10.558, 1.081]], "O": [[0.19, 1.262, 1.765], [6.801, 1.315, 5.136], [1.913, 10.064, 5.884], [7.266, 3.251, 10.478], [4.225, 9.94, 7.175], [9.264, 4.507, 4.37], [1.293, 2.11, 7.405], [3.597, 8.187, 9.008], [8.519, 0.926, 0.204], [8.774, 1.569, 3.11], [9.488, 7.016, 3.837], [3.872, 1.621, 5.845], [5.271, 1.05, 10.704], [8.721, 8.234, 9.852], [6.157, 0.778, 2.821], [7.484, 4.311, 5.999], [1.787, 6.7, 6.866], [2.619, 5.359, 3.161], [0.703, 8.142, 8.606], [7.806, 2.684, 8.09], [3.251, 2.921, 3.665], [1.605, 8.474, 1.178], [3.499, 0.907, 1.975], [4.943, 3.326, 1.902], [1.92, 6.313, 10.583], [3.548, 9.791, 0.119], [9.302, 7.225, 6.635], [10.056, 4.476, 7.415], [4.511, 8.345, 1.942], [7.354, 9.82, 6.097], [0.288, 10.113, 10.372], [6.47, 0.529, 8.382], [10.475, 3.938, 2.181], [10.381, 2.897, 10.017], [7.216, 6.056, 3.66], [4.731, 3.741, 10.151], [7.649, 3.769, 2.326], [9.114, 4.62, 0.451], [6.35, 6.593, 6.239], [10.571, 6.518, 1.523], [2.11, 3.69, 1.166], [1.939, 10.49, 8.335], [6.224, 9.303, 10.582], [10.312, 5.915, 9.547], [9.614, 0.413, 8.025], [6.093, 8.447, 8.219], [5.086, 5.772, 2.279], [1.221, 4.554, 5.165], [7.444, 5.595, 8.921], [1.671, 7.759, 4.018], [5.179, 6.491, 10.526], [7.426, 6.524, 1.115], [1.281, 10.141, 3.16], [9.155, 2.066, 5.744], [4.236, 5.34, 5.127], [2.019, 1.401, 10.477], [3.644, 8.006, 5.631], [4.04, 1.458, 8.618], [7.177, 9.354, 2.116], [5.288, 3.748, 7.544], [9.718, 8.947, 1.41], [0.703, 2.088, 4.371], [4.179, 10.278, 4.064], [5.695, 3.505, 4.437], [6.329, 8.566, 4.276], [9.504, 9.885, 3.93]], "Ti": [[5.711, 4.713, 6.176], [2.972, 1.015, 7.225], [2.674, 9.392, 4.464], [10.496, 0.775, 3.447], [4.354, 4.49, 3.353]]}}, "run_times": ["melt and quench on the learned potential PET-MAD-S 1.6 (with VASP's single points, to correct its pressure), 6 runs (99 atoms): 3,629 to 7,085 s each on 4 vCPUs (AMD EPYC, Intel Xeon).", "r²SCAN+rVV10 relaxation in VASP, 6 runs (99 atoms): 315 to 1,862 s each on 16 vCPUs (AMD EPYC, Intel Xeon).", "r²SCAN response to a field in VASP, 4 runs (99 atoms): 804 to 1,832 s each on 16 vCPUs (AMD EPYC, Intel Xeon).", "r²SCAN+rVV10 force constants in VASP, 4 runs (99 atoms): 613 to 1,265 s each on 16 vCPUs (AMD EPYC, Intel Xeon).", "r²SCAN+rVV10 elastic constants in VASP, 6 runs (99 atoms): 1,036 to 2,099 s each on 16 vCPUs (AMD EPYC, Intel Xeon).", "HSE06 levels in VASP, 4 runs (99 atoms): 167 to 254 s each on 16 vCPUs (AMD EPYC, Intel Xeon).", "r²SCAN optical spectrum in VASP, 4 runs (99 atoms): 536 to 884 s each on 16 vCPUs (AMD EPYC, Intel Xeon)."]}